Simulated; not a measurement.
{"material": "Pm-3m FeCo(110) on Im-3m Fe(110)", "family": "joints between two conductors", "design": {"substrate": "Fe", "film": "FeCo", "fit": 1}, "method": "One abrupt interface between two stoichiometric slabs in vacuum, at 0 K, with the film strained to the substrate. Indices are on the axes of each space group's standard setting. Each crystal was relaxed beforehand in r²SCAN+rVV10 in VASP. The learned potential PET-MAD ranked its faces and endings, and with D3 chose the arrangement, and but for magnetic metals and some other magnets set the film's thinning and inner displacements and each slab's far face, which DFT holds as they are. r²SCAN+rVV10 in our DFT code (PAW, 480 eV, dipole correction) relaxed up to 6 Å on each side of the interface, and the same atoms of each slab alone, for up to three pairs of endings. The values are those of the pair with the highest work of separation less the cost of its two cuts, which is the potential's less what the bare slabs gain in DFT.", "check_against_measurements": {"summary": "The works were compared with published values for 30 pairs. The 6 pairs of solid elements, whose values rest on estimated surface energies, were 0.27 J/m² off (root mean square), but the 24 of a metal on a carbide, nitride or boride, mostly measured as liquid drops and then raised by 28% (the median by which the solid metals' calculated surface energies exceed their liquids' measured surface tensions), were 1.3 J/m² too high on average, and their differences hardly beat predicting none (1.15 against 1.26 J/m²). The work functions of 41 faces, nearly all of elements, were 0.31 eV off, and 0.11 eV too low on average. Works between other compounds, and the distance, are unchecked. About a fifth of the library was added after this comparison: most of its magnets, ordered alloys and semimetals, every crystal of over 24 atoms, and those with Pr, Nd or a noble gas.", "properties": {"work of separation": {"bar": "missed, with an error in a change of 1.18 J/m², against a bar of 0.45 and 1.44 for predicting no change", "least_change_taken_as_resolved": "1.45 J/m²"}, "contact potential": {"bar": "missed, with an error in a change of 0.41 eV, against a bar of 0.30 and 0.82 for predicting no change", "least_change_taken_as_resolved": "0.45 eV"}}}, "warnings": ["Nothing tests whether the two crystals would react, or whether this interface could be grown. Other faces, endings or oxygen contents can give very different values."], "substrate": {"formula": "Fe", "space_group": "Im-3m", "lattice_lengths_A": [2.855, 2.855, 2.855], "face": "(110)", "cells_in_the_ending": 1, "outer_planes_before_relaxing": "Fe, Fe at 2.0 Å", "bare_work_function_eV": 5.02}, "film": {"formula": "FeCo", "space_group": "Pm-3m", "lattice_lengths_A": [2.828, 2.828, 2.828], "face": "(110)", "cells_in_the_ending": 1, "outer_planes_before_relaxing": "FeCo, FeCo at 2.0 Å", "note": "The lattice lengths are the unstrained crystal's, and the bare levels the strained film's.", "bare_work_function_eV": 4.99}, "fit": "1 cell of FeCo(110) on 2 of Fe(110), with [001] along [001], in 11.5 Å² and 24 atoms; the film is strained by +1.0% and +1.0% in the plane and −1.1% along its normal", "values": {"work_of_separation_J_per_m2": 5.96, "shortest_distance_across_A": 2.45, "contact_potential_eV": -0.03}, "standard_errors": {}, "definitions": {"work_of_separation_J_per_m2": "The energy to part the interface into two relaxed slabs, with the film still strained.", "shortest_distance_across_A": "The shortest distance between an atom of the substrate and one of the film.", "contact_potential_eV": "The film's work function less the substrate's, on the bare faces that join."}, "search": ["the learned potential PET-MAD, with D3's dispersion, relaxed 32 placings, and has a work of separation of 7.13 J/m² for this one", "FeCo ends, before relaxing and in one cell of its face, in FeCo, FeCo at 2.0 Å", "the potential has no spin, and was given Cr in place of Fe and Ni in place of Co", "in the search, ferromagnetic Fe kept its bulk's structure throughout", "in the search, ferromagnetic FeCo kept its bulk's structure throughout"], "other_endings": [], "bonding": "shortest distance across 2.45 Å (Co–Fe, the film's atom first); contacts within 1.17 times their covalent radii and 0.7 Å of both atoms' shortest: Co–Fe 34.7 per nm² at 2.45–2.86 Å, Fe–Fe 34.7 per nm² at 2.46–2.82 Å", "structure": {"cell_A": [[1.648, 2.331, 0.0], [-3.297, 2.331, 0.0], [0.0, 0.0, 35.84]], "symbols": "Fe Fe Fe Fe Fe Fe Fe Fe Fe Fe Fe Fe Fe Co Fe Co Fe Co Fe Co Fe Co Fe Co", "substrate_atoms": 12, "positions_from_the_learned_potential_A": [[0.82, 1.17, 6.97], [0.0, 0.0, 8.99], [-2.47, 3.5, 11.01], [0.0, 0.0, 13.03], [-2.47, 3.5, 15.05], [0.0, 0.0, 17.07], [-0.0, 3.5, 6.97], [-0.82, 2.33, 8.99], [-0.0, 3.5, 11.01], [-0.82, 2.33, 13.03], [-0.0, 3.5, 15.05], [-0.82, 2.33, 17.07], [-0.84, 2.34, 28.87], [1.64, 2.34, 28.87], [0.81, 1.17, 26.89], [-0.01, 3.5, 26.89], [-0.84, 2.34, 24.91], [1.64, 2.34, 24.91], [0.81, 1.17, 22.93], [-0.01, 3.5, 22.93], [-0.84, 2.34, 20.95], [1.64, 2.34, 20.95], [0.81, 1.17, 18.97], [-0.01, 3.5, 18.97]], "relaxed_positions_A": [[0.82, 1.17, 6.97], [0.0, 0.0, 8.99], [-2.47, 3.5, 11.01], [0.0, -0.0, 13.02], [-2.47, 3.5, 15.04], [-0.0, -0.0, 17.03], [0.0, 3.5, 6.97], [-0.82, 2.33, 8.99], [0.0, 3.5, 11.01], [-0.82, 2.33, 13.02], [0.0, 3.5, 15.02], [-0.82, 2.33, 17.06], [-0.82, 2.33, 28.95], [1.65, 2.33, 28.95], [0.82, 1.16, 26.97], [0.0, 3.5, 26.97], [-0.82, 2.33, 24.99], [1.65, 2.33, 24.99], [0.82, 1.16, 23.01], [-0.0, 3.5, 23.01], [-0.82, 2.33, 21.01], [1.65, 2.33, 21.03], [0.82, 1.16, 19.03], [-0.0, 3.5, 19.05]], "largest_force_eV_per_A": 0.013}, "run_times": ["structure search with the learned potential PET-MAD and D3 (24 atoms): 38 s on 16 vCPUs (AMD EPYC).", "r²SCAN+rVV10 relaxation of a slab in our DFT code, 3 runs (12 to 24 atoms): 24 to 158 s each on 16 vCPUs (AMD EPYC).", "r²SCAN+rVV10 single point of a slab in our DFT code, 3 runs (12 to 24 atoms): 19 to 78 s each on 16 vCPUs (AMD EPYC)."]}